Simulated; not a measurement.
{"formula": "SrSc2O4", "space_group": "Pnma", "property": "point defect", "of": {"defect": "Zr on Sc's site", "site": ["Sc", "4c", 0.0787, 0.25, 0.8939]}, "method": {"name": "HSE06 supercell at one k-point, with the atoms held where r²SCAN left them after a search in PBEsol, and corrected for its size", "program": "VASP 6.6.1, with our DFT code for the band gap and the permittivities, and pydefect 0.10.1 for the correction"}, "notes": ["Charges from +1 to −1 were calculated, in a supercell of 84 atoms whose images lie 9.6 Å apart. There, at one mean-value k-point, away from Γ, VASP relaxed eleven defect structures with PBEsol, and then, with r²SCAN, the best at each charge that the defect held. A relaxation stops, often at its first step in the second functional, once it is predicted to gain under 4 meV more in the first or 8 meV in the second, and that gain is counted. One that runs out of steps may have up to 50 meV left. The size correction (after Kumagai and Oba) uses a static permittivity of 16 to 21 by axis. Of two sites it is on the one that is lowest at a charge of +1, by 0.13 eV in PBEsol. Its other charges were started only there, and on another site its levels may differ.", "Only the nearest neighbours are listed, so longer bonds may be left out.", "The remaining notes are on the crystal's structure and ground state.", "The gap in r²SCAN is typically 20 to 30% too narrow, by our tests."], "caution": "Some of these results are doubtful; see the notes after them.", "values": {"host_band_gap_eV": 5.15, "stable_charges": [1, 0], "further_charges_may_be_stable": true, "transition_levels": [{"charges": "+1/0", "above_valence_band_eV": null, "below_conduction_band_eV": null}]}, "structure": {"cell": {"a": 9.696, "b": 3.186, "c": 11.295}, "sites": [["Sr", "4c", 0.2447, 0.25, 0.1537], ["Sc", "4c", 0.0697, 0.25, 0.39], ["Sc", "4c", 0.0787, 0.25, 0.8939], ["O", "4c", 0.0745, 0.25, 0.5737], ["O", "4c", 0.2925, 0.25, 0.8403], ["O", "4c", 0.3835, 0.25, 0.5205], ["O", "4c", 0.4782, 0.25, 0.2834]], "relaxed_in": "r²SCAN", "starting_structure": "a calculated one from the Alexandria database"}, "ground_state": {"method": "r²SCAN", "program": "our DFT code", "energy_above_hull_meV_per_atom": 0, "magnetic_order": "none"}, "notes_on_the_results": {"notes": ["VASP then ran HSE06 on two of the defect's structures and on the perfect cell, with the atoms held. Those are the states that were stable in r²SCAN or might become so, with any other spin that lay lowest in PBEsol but that neither of the two could hold, and the hybrid hasn't tested any other charge. The valence-band top is the perfect cell's highest level, moved by r²SCAN's step from its k-point to the true top, and the gap of 5.2 eV is HSE06's by our DFT code.", "As the Fermi level rises through the gap, the defect's charge goes from +1 to 0. (+1/0) isn't settled: at a charge of 0, the study in r²SCAN, with self-interaction taken out, traps its electron, and the hybrid binds it less than that study does, and by under 0.6 eV if at all, on a structure from that study. It isn't known whether the defect can turn negative.", "Counting from the valence-band top, the study from r²SCAN's energies, in the same gap, has (+1/0) at 4.79 eV. That study's energy at a charge of 0 isn't plain r²SCAN's, whose self-interaction tends to spread a carrier. The trapped electron's energy is taken from its orbital, as calculated in the same structure without that carrier. Not all of that study's levels are settled.", "At a charge of +1, it has 6 O at 2.08 to 2.14 Å, where Sc had 6 O at 2.10 to 2.17 Å.", "With self-interaction taken out, the study in r²SCAN traps an electron 0.37 eV from the conduction-band bottom, at a charge of 0. Methods can differ by half an eV or more on such a carrier, even on one structure.", "Where Zr has a partly filled d or f shell, its levels are less sure, since its structures and spins come from semilocal functionals, and a hybrid too can misplace such a shell. At a charge of −1 the extra electrons spread widely from each of the search's usual starting structures that settled in PBEsol, whose conduction band lies too low. So four distorted starting structures were relaxed again at a k-point where that band lies 0.66 eV higher. None gave a settled structure with those electrons localised in the gap. A DX centre isn't ruled out.", "These further numbers aren't settled. A state at a charge of 0 isn't counted, since a carrier is bound less than in r²SCAN with its self-interaction taken out. If it is counted, then by HSE06's own states, at +1 and 0, (+1/0) lies 0.05 eV below the conduction-band bottom.", "No starting structure put a second electron into the first one's distortion, so a state with two may lie lower than any here, which would deepen its level or add one.", "HSE06 often makes so wide a gap too narrow, by a few tenths of an eV or, in the widest, by over 2 eV, so levels may lie further from one edge or both than is given, and one just inside the true gap may be missed.", "The remaining notes are on the crystal's structure and ground state.", "Only estimates put some other structures of this formula higher, so one may still be lower. They rest partly on a stored DFT result in ABINIT's r²SCAN, shifted by a fit to the scale of our DFT code's r²SCAN, and partly on a structure that a learned potential relaxed, and DFT didn't."], "on_the_method": {"known_error": "Twenty donors' levels were 0.13 eV from measured ones on average, but the eight deeper than 0.1 eV were 0.3 off and the worst 1.2."}}, "run_times": {"this_property": ["Our DFT code, r²SCAN single point (28 atoms, 24 k-points): 12 s on 4 vCPUs (AMD EPYC).", "Our DFT code, HSE06 single point with band energies (28 atoms, 24 k-points, bands at 1 k-point): 1.9 min on 16 vCPUs (AMD EPYC).", "Our DFT code, r²SCAN single point with band energies (28 atoms, 81 k-points, bands at 4 k-points): 7 s on 16 vCPUs (AMD EPYC).", "Our DFT code, r²SCAN DFPT Γ-point phonons, permittivity and Born charges with their ground state (28 atoms, 24 k-points, further k-points of its own for the field's response): 60 s on 16 vCPUs (AMD EPYC).", "pydefect, finite-size charge corrections, 19 runs: 2 to 8 s each on 4 vCPUs (AMD EPYC), summing to 64 s.", "Its runs, timed or not, include those on the perfect crystal, and the semilocal search for the defect's structures."]}}